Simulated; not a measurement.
{"formula": "CeBi2O4Cl", "space_group": "P4/mmm", "property": "magnetic ground state among collinear orders", "method": {"name": "r²SCAN+U (U = 1 eV on Ce)", "program": "dft", "known_error": "On oxides and halides of Ce and uranium we have tested it on only two measured magnets, which are too few to give its error."}, "notes": ["The moments are spins alone, and a site's is that within a sphere whose radius is about 0.4 of its atom's shortest bond.", "The values with spin–orbit coupling rest on a further run, with no atom moved and the spins started along c. All the others leave it out. A small change in Ce's spin doesn't show that the coupling matters little."], "caution": "Some of these results are doubtful; see the notes after them.", "values": {"magnetic_order": "antiferromagnetic", "kind_of_order_is_decided_in_this_method": false, "net_moment_μB_per_formula_unit": 0.0, "site_moments_μB": {"Ce": [0.8, -0.8]}, "with_spin_orbit": {"sizes_of_spin_moments_μB": {"Ce": 0.74}}, "without_it_on_the_same_k_points": {"sizes_of_spin_moments_μB": {"Ce": 0.79}}, "list_of_orders": [{"order": "spins opposed in all of the Ce–Ce pairs at 3.94 Å, none at 3.97 Å and half at 8.96 Å", "energy_meV_per_magnetic_atom": -0.3}, {"order": "the ground state's order (spins opposed in all of the Ce–Ce pairs at 3.94 Å, none at 3.97 Å and all at 8.96 Å)", "energy_meV_per_magnetic_atom": -0.3}, {"order": "spins opposed in all of the Ce–Ce pairs at 3.94 Å, none at 3.97 Å and none at 8.96 Å", "energy_meV_per_magnetic_atom": -0.3}, {"order": "spins opposed in half of the Ce–Ce pairs at 3.94 Å, none at 3.97 Å and half at 8.96 Å", "energy_meV_per_magnetic_atom": -0.2}, {"order": "parallel spins", "energy_meV_per_magnetic_atom": 0}]}, "structure": {"cell": {"a": 3.954, "c": 8.951}, "sites": [["Ce", "1a", 0, 0, 0], ["Bi", "2h", 0.5, 0.5, 0.2837], ["O", "4i", 0, 0.5, 0.1633], ["Cl", "1b", 0, 0, 0.5]], "relaxed_in": "r²SCAN+U (U = 1 eV on Ce)", "starting_structure": "a calculated one from the Alexandria database"}, "ground_state": {"method": "r²SCAN+U", "program": "dft", "energy_above_hull_meV_per_atom": 1}, "notes_on_the_results": {"notes": ["By their coarse meshes of k-points, the list's energies can be several meV off.", "The magnetic order is undecided, since the lowest states are too close to rank with confidence. One of them has a net moment of 0.8 μB per formula unit, and the values are for another. Spins are opposed in half of the Ce–Ce pairs at 3.95 Å and in all at 5.59 Å. The spins form alternating (101) layers, 3.6 Å apart.", "This is the lowest state found from 12 collinear starts. The list's distances and energies, per Ce, are from rougher runs with fewer k-points, on the structure relaxed from parallel spins. With the two compared states relaxed and with the full k-points, this state lies 0.3 meV per Ce below parallel spins. The list leaves out further states, from 0.0 up.", "An order of the f orbitals strains the crystal by up to 0.4%, which is averaged out in the structure that is given.", "The electrons with a U may settle in several states, and this is the lowest that a search found in this cell. The orbitals with a U have less symmetry than the starting structure, and the atoms were free to follow. The moment on Ce is the spin alone, without the orbital moment, which opposes the spin and is usually larger. A run that starts from free atoms' orbitals, with high parallel spins, ends instead in another metallic state. That lies 38 meV per atom above the lowest state that a search of the orbitals finds, with both on a starting guess that a learned potential had relaxed and DFT hadn't.", "The crystal comes out as a metal with its U, which suits insulators: a U favours moments, and an order of charges or orbitals that would open a gap can be missed."]}}